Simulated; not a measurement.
{"series": "On LaF₃(0001), a reagent hands one Cl to one La atom, and leaves with one of the surface's halogen atoms", "what_changes": "the reagent", "about": "These values are gathered from the members' own records, and the series may have further members that aren't given here. A pair of members is compared in the methods that have both. The methods disagree on it if two put it in opposite orders, each by more than any stated margin, and it's otherwise too close to tell if one is within that margin. Signs are counted likewise. A percentage is null where the mean size is within the margin. Agreement between methods doesn't show that they're right.", "quantities": [{"quantity": "the barrier from the lowest earlier minimum on the surface to the saddle, in eV", "methods_and_checks": ["A model of a step in thermal atomic layer etching. Materials and reagents are varied systematically, so this pair needn't be a known or workable etch. A star marks what is bound to the surface. Each gas is the one written molecule, though some would condense or form dimers, as those of Al and Ga do strongly. Plane-wave PAW DFT on slabs in the DFT code, with no zero-point terms. A learned potential proposed the structures, r²SCAN+rVV10 converged them, and any other method is a single point on those. This sort missed our check against the temperatures at which chlorosilanes begin to exchange Cl for F on fluoride powders, which tests only an order. Over 14 cases, the path's highest point over the free reagent in r²SCAN+rVV10 put 16 of 22 like pairs (73%) in the measured order, where the mark was 75% and chance gives 50%. No other reagent or sort of surface was tested. Si(CH₃)₄, which doesn't react, lay above SiCl₄ on 5 of the 5 fluorides that have both values, where the mark was 5 of 6. No single step's measured barrier was found. RPBE has no dispersion term, so can put a state that dispersion binds, as it does a large adsorbed molecule, far too high. The methods' agreement is therefore also counted without it. A search with twice the effort and another seed led DFT to a highest saddle or a product over 0.1 eV lower in 8 of 28 repeated cases (by up to 1.19 eV), and to another sort of outcome in 3. On bare oxides alone, it found a lower one in 4 of 7. "], "members": [{"member": "AlCl(CH₃)₂", "note": "F* + AlCl(CH₃)₂ → Cl* + AlF(CH₃)₂. Al goes to a bridging F of the same La atom. The Al–F bond is already made at the path's start, and its forming may have a barrier. In r²SCAN+rVV10 this path's own products lie 1.0 eV above the saddle. Its own record lists a doubt. Its saddle is very loose, or another motion's. ", "r²SCAN+rVV10": 0.57, "HSE06-D3(BJ)": 0.57, "rev-vdW-DF2": 0.47, "RPBE": 0.45, "ωB97M-V": 0.48}, {"member": "AlCl₂(CH₃)", "note": "F* + AlCl₂(CH₃) → Cl* + AlFCl(CH₃). Al goes to a bridging F that isn't bonded to that La atom. The Al–F bond is already made at the path's start, and its forming may have a barrier. In r²SCAN+rVV10 this path's own products lie 1.0 eV above the saddle. In r²SCAN+rVV10 another proposed path, which wasn't followed, has a saddle 0.4 eV lower. Its own record lists a doubt.", "r²SCAN+rVV10": 0.85, "HSE06-D3(BJ)": 0.88, "rev-vdW-DF2": 0.86, "RPBE": 1.0, "ωB97M-V": 0.83}, {"member": "AlCl₃", "note": "F* + AlCl₃ → Cl* + AlFCl₂. Al goes to a bridging F that isn't bonded to that La atom. The Al–F bond is already made at the path's start, and its forming may have a barrier. In r²SCAN+rVV10 this path's own products lie 1.1 eV above the saddle. Its own record lists a doubt.", "r²SCAN+rVV10": 0.87, "HSE06-D3(BJ)": 0.88, "rev-vdW-DF2": 0.88, "RPBE": 1.02, "ωB97M-V": 0.85}, {"member": "BCl₃", "note": "F* + BCl₃ → Cl* + BFCl₂. B goes to a bridging F of the same La atom. The B–F bond forms before the path's start. Any barrier on the way into that adduct is unknown. In r²SCAN+rVV10 this path's own products lie 0.2 eV above the saddle.", "r²SCAN+rVV10": 0.39, "HSE06-D3(BJ)": 0.43, "rev-vdW-DF2": 0.4, "RPBE": 0.34, "ωB97M-V": 0.45}, {"member": "BF₂Cl", "note": "F* + BF₂Cl → Cl* + BF₃. B goes to a bridging F that isn't bonded to that La atom. The B–F bond forms before the path's start. Any barrier on the way into that adduct is unknown. The path starts after a move of one of the surface's F, whose barrier is unknown. In r²SCAN+rVV10 this path's own products lie 0.3 eV above the saddle. Its own record lists a doubt.", "r²SCAN+rVV10": 0.33, "HSE06-D3(BJ)": 0.28, "rev-vdW-DF2": 0.29, "RPBE": 0.14, "ωB97M-V": 0.29}, {"member": "CCl₄", "note": "F* + CCl₄ → Cl* + CFCl₃. C goes to a bridging F that isn't bonded to that La atom. Its own record lists a doubt.", "r²SCAN+rVV10": 1.68, "HSE06-D3(BJ)": 1.84, "rev-vdW-DF2": 1.6, "RPBE": 1.66}, {"member": "GaCl₃", "note": "F* + GaCl₃ → Cl* + GaFCl₂. Ga goes to a bridging F that isn't bonded to that La atom. The Ga–F bond is already made at the path's start, and its forming may have a barrier. In r²SCAN+rVV10 this path's own products lie 0.9 eV above the saddle. In r²SCAN+rVV10 another proposed path, which wasn't followed, has a saddle 0.7 eV lower. Its own record lists a doubt.", "r²SCAN+rVV10": 1.08, "HSE06-D3(BJ)": 1.12, "rev-vdW-DF2": 1.11, "RPBE": 1.23, "ωB97M-V": 1.08}, {"member": "GeCl₄", "note": "F* + GeCl₄ → Cl* + GeFCl₃. Ge goes to a bridging F of the same La atom. Its own record lists a doubt. Its saddle is very loose, or another motion's.", "r²SCAN+rVV10": 0.66, "HSE06-D3(BJ)": 0.54, "rev-vdW-DF2": 0.63, "RPBE": 0.62, "ωB97M-V": 0.68}, {"member": "HCl", "note": "F* + HCl → Cl* + HF. H goes to a bridging F of the same La atom. In r²SCAN+rVV10 this path's own products lie 0.3 eV above the saddle.", "r²SCAN+rVV10": 0.14, "HSE06-D3(BJ)": 0.15, "rev-vdW-DF2": 0.2, "RPBE": 0.26, "ωB97M-V": 0.17}, {"member": "HfCl₄", "note": "F* + HfCl₄ → Cl* + HfFCl₃. Hf goes to a bridging F of the same La atom. The Hf–F bond is already made at the path's start, and its forming may have a barrier. In r²SCAN+rVV10 this path's own products lie 1.1 eV above the saddle.", "r²SCAN+rVV10": 0.56, "HSE06-D3(BJ)": 0.48, "rev-vdW-DF2": 0.48, "RPBE": 0.26, "ωB97M-V": 0.58}, {"member": "MoO₂Cl₂", "note": "F* + MoO₂Cl₂ → Cl* + MoO₂FCl. Mo goes to a bridging F of the same La atom. The Mo–F bond is already made at the path's start, and its forming may have a barrier. In r²SCAN+rVV10 this path's own products lie 1.1 eV above the saddle. Its own record lists a doubt.", "r²SCAN+rVV10": 0.2, "HSE06-D3(BJ)": 0.2, "rev-vdW-DF2": 0.25, "RPBE": 0.27, "ωB97M-V": 0.16}, {"member": "NbCl₅", "note": "F* + NbCl₅ → Cl* + NbFCl₄. Nb goes to a bridging F that isn't bonded to that La atom. The Nb–F bond is already made at the path's start, and its forming may have a barrier. In r²SCAN+rVV10 this path's own products lie 0.5 eV above the saddle. In r²SCAN+rVV10 another proposed path, which wasn't followed, has a saddle 0.4 eV lower. Its own record lists a doubt.", "r²SCAN+rVV10": 0.87, "HSE06-D3(BJ)": 0.91, "rev-vdW-DF2": 0.93, "RPBE": 1.12, "ωB97M-V": 0.85}, {"member": "SOCl₂", "note": "F* + SOCl₂ → Cl* + SOFCl. S goes to a bridging F of the same La atom. A learned potential found a lower route with no saddle. In r²SCAN+rVV10 another proposed path, which wasn't followed, has a saddle 1.4 eV lower. Its own record lists a doubt.", "r²SCAN+rVV10": 1.64, "HSE06-D3(BJ)": 1.74, "rev-vdW-DF2": 1.54, "RPBE": 1.59, "ωB97M-V": 1.73}, {"member": "SiCl(CH₃)₃", "note": "F* + SiCl(CH₃)₃ → Cl* + SiF(CH₃)₃. Si goes to a bridging F of the same La atom. Its own record lists a doubt.", "r²SCAN+rVV10": 0.72, "HSE06-D3(BJ)": 0.74, "rev-vdW-DF2": 0.78, "RPBE": 1.18, "ωB97M-V": 0.71}, {"member": "SiCl₂(CH₃)₂", "note": "F* + SiCl₂(CH₃)₂ → Cl* + SiFCl(CH₃)₂. Si goes to a bridging F that isn't bonded to that La atom. Its own record lists a doubt.", "r²SCAN+rVV10": 0.63, "HSE06-D3(BJ)": 0.65, "rev-vdW-DF2": 0.64, "RPBE": 0.89, "ωB97M-V": 0.61}, {"member": "SiCl₃(CH₃)", "note": "F* + SiCl₃(CH₃) → Cl* + SiFCl₂(CH₃). Si goes to a bridging F of the same La atom. Its own record lists a doubt.", "r²SCAN+rVV10": 0.26, "HSE06-D3(BJ)": 0.22, "rev-vdW-DF2": 0.29, "RPBE": 0.52, "ωB97M-V": 0.24}, {"member": "SiCl₄", "note": "F* + SiCl₄ → Cl* + SiFCl₃. Si goes to a bridging F of the same La atom. Its own record lists a doubt.", "r²SCAN+rVV10": 0.37, "HSE06-D3(BJ)": 0.36, "rev-vdW-DF2": 0.4, "RPBE": 0.68, "ωB97M-V": 0.39}, {"member": "SiFCl₃", "note": "F* + SiFCl₃ → Cl* + SiF₂Cl₂. Si goes to a bridging F of the same La atom. In r²SCAN+rVV10 another proposed path, which wasn't followed, has a saddle 0.2 eV lower. Its own record lists a doubt.", "r²SCAN+rVV10": 0.44, "HSE06-D3(BJ)": 0.36, "rev-vdW-DF2": 0.39, "RPBE": 0.48, "ωB97M-V": 0.43}, {"member": "SiF₂Cl₂", "note": "F* + SiF₂Cl₂ → Cl* + SiF₃Cl. Si goes to a bridging F of the same La atom. The Si–F bond is already made at the path's start, so its saddle is only a later part's, and an earlier one may lie higher. Its own record lists a doubt.", "r²SCAN+rVV10": 0.47, "HSE06-D3(BJ)": 0.4, "rev-vdW-DF2": 0.4, "RPBE": 0.16, "ωB97M-V": 0.46}, {"member": "SiHCl(CH₃)₂", "note": "F* + SiHCl(CH₃)₂ → Cl* + SiHF(CH₃)₂. Si goes to a bridging F of the same La atom. Its own record lists a doubt.", "r²SCAN+rVV10": 0.57, "HSE06-D3(BJ)": 0.57, "rev-vdW-DF2": 0.61, "RPBE": 0.8, "ωB97M-V": 0.57}, {"member": "SiHCl₃", "note": "F* + SiHCl₃ → Cl* + SiHFCl₂. Si goes to a bridging F of the same La atom. The Si–F bond forms before the path's start. Any barrier on the way into that adduct is unknown. The path starts after a move of one of the surface's F, whose barrier is unknown. Its own record lists a doubt.", "r²SCAN+rVV10": 0.22, "HSE06-D3(BJ)": 0.16, "rev-vdW-DF2": 0.17, "RPBE": 0.01, "ωB97M-V": 0.2}, {"member": "SnCl₄", "note": "F* + SnCl₄ → Cl* + SnFCl₃. Sn goes to a bridging F that isn't bonded to that La atom. In r²SCAN+rVV10 this path's own products lie 0.6 eV above the saddle.", "r²SCAN+rVV10": 0.91, "HSE06-D3(BJ)": 1.02, "rev-vdW-DF2": 1.04, "RPBE": 1.31, "ωB97M-V": 0.98}, {"member": "TaCl₅", "note": "F* + TaCl₅ → Cl* + TaFCl₄. Ta goes to a bridging F of the same La atom. The Ta–F bond is already made at the path's start, and its forming may have a barrier. In r²SCAN+rVV10 this path's own products lie 0.7 eV above the saddle. No path was converged up to one of its minima, so a higher saddle may lie there. In r²SCAN+rVV10 another proposed path, which the kept run didn't follow, has a saddle 0.4 eV lower. Its own record lists a doubt. Its saddle is very loose, or another motion's.", "r²SCAN+rVV10": 0.72, "HSE06-D3(BJ)": 0.68, "rev-vdW-DF2": 0.61, "RPBE": 0.19, "ωB97M-V": 0.73}, {"member": "TiCl₄", "note": "F* + TiCl₄ → Cl* + TiFCl₃. Ti goes to a bridging F of the same La atom. The Ti–F bond is already made at the path's start, and its forming may have a barrier. The path starts after a move of one of the surface's F, whose barrier is unknown. In r²SCAN+rVV10 this path's own products lie 0.5 eV above the saddle. Its own record lists a doubt. Its saddle is very loose, or another motion's.", "r²SCAN+rVV10": 0.43, "HSE06-D3(BJ)": 0.34, "rev-vdW-DF2": 0.42, "RPBE": 0.34, "ωB97M-V": 0.41}, {"member": "ZrCl₄", "note": "F* + ZrCl₄ → Cl* + ZrFCl₃. Zr goes to a bridging F that isn't bonded to that La atom. The Zr–F bond is already made at the path's start, and its forming may have a barrier. In r²SCAN+rVV10 this path's own products lie 1.2 eV above the saddle.", "r²SCAN+rVV10": 0.59, "HSE06-D3(BJ)": 0.49, "rev-vdW-DF2": 0.5, "RPBE": 0.27, "ωB97M-V": 0.59}], "agreement": {"margin": 0.03, "all methods but RPBE": {"on_each_member's_sign": {"agree": 25, "disagree": 0}, "on_each_pair's_order": {"agree": 263, "disagree": 6, "too_close_to_tell": 31}}, "all methods": {"on_each_member's_sign": {"agree": 24, "disagree": 0, "too_close_to_tell": 1}, "on_each_pair's_order": {"agree": 221, "disagree": 54, "too_close_to_tell": 25}}, "HSE06-D3(BJ) against r²SCAN+rVV10": {"on_each_member's_sign": {"agree": 25, "disagree": 0}, "on_each_pair's_order": {"agree": 275, "disagree": 2, "too_close_to_tell": 23}, "mean_difference": -0.0064, "mean_absolute_difference_as_percent_of_the_mean_size": 8.2, "mean_absolute_difference_in_changes_between_members_as_percent_of_their_mean_size": 18.7}, "rev-vdW-DF2 against r²SCAN+rVV10": {"on_each_member's_sign": {"agree": 25, "disagree": 0}, "on_each_pair's_order": {"agree": 271, "disagree": 0, "too_close_to_tell": 29}, "mean_difference": -0.0112, "mean_absolute_difference_as_percent_of_the_mean_size": 8.3, "mean_absolute_difference_in_changes_between_members_as_percent_of_their_mean_size": 17.6}, "ωB97M-V against r²SCAN+rVV10": {"on_each_member's_sign": {"agree": 24, "disagree": 0}, "on_each_pair's_order": {"agree": 250, "disagree": 1, "too_close_to_tell": 25}, "mean_difference": -0.000833, "mean_absolute_difference_as_percent_of_the_mean_size": 4.6, "mean_absolute_difference_in_changes_between_members_as_percent_of_their_mean_size": 11.4}, "RPBE against r²SCAN+rVV10": {"on_each_member's_sign": {"agree": 24, "disagree": 0, "too_close_to_tell": 1}, "on_each_pair's_order": {"agree": 230, "disagree": 46, "too_close_to_tell": 24}, "mean_difference": 0.0248, "mean_absolute_difference_as_percent_of_the_mean_size": 31.4, "mean_absolute_difference_in_changes_between_members_as_percent_of_their_mean_size": 68.6}}}, {"quantity": "the largest rise on the whole way from the reactants to the products, any desorption included, in eV", "methods_and_checks": ["A model of a step in thermal atomic layer etching. Materials and reagents are varied systematically, so this pair needn't be a known or workable etch. A star marks what is bound to the surface. Each gas is the one written molecule, though some would condense or form dimers, as those of Al and Ga do strongly. Plane-wave PAW DFT on slabs in the DFT code, with no zero-point terms. A learned potential proposed the structures, r²SCAN+rVV10 converged them, and any other method is a single point on those. This sort missed our check against the temperatures at which chlorosilanes begin to exchange Cl for F on fluoride powders, which tests only an order. Over 14 cases, the path's highest point over the free reagent in r²SCAN+rVV10 put 16 of 22 like pairs (73%) in the measured order, where the mark was 75% and chance gives 50%. No other reagent or sort of surface was tested. Si(CH₃)₄, which doesn't react, lay above SiCl₄ on 5 of the 5 fluorides that have both values, where the mark was 5 of 6. No single step's measured barrier was found. RPBE has no dispersion term, so can put a state that dispersion binds, as it does a large adsorbed molecule, far too high. The methods' agreement is therefore also counted without it. A search with twice the effort and another seed led DFT to a highest saddle or a product over 0.1 eV lower in 8 of 28 repeated cases (by up to 1.19 eV), and to another sort of outcome in 3. On bare oxides alone, it found a lower one in 4 of 7. "], "members": [{"member": "AlCl(CH₃)₂", "note": "F* + AlCl(CH₃)₂ → Cl* + AlF(CH₃)₂. Al goes to a bridging F of the same La atom. The Al–F bond is already made at the path's start, and its forming may have a barrier. In r²SCAN+rVV10 this path's own products lie 1.0 eV above the saddle. Its own record lists a doubt. ", "r²SCAN+rVV10": 2.14, "HSE06-D3(BJ)": 2.15, "RPBE": 0.9, "ωB97M-V": 2.11}, {"member": "AlCl₂(CH₃)", "note": "F* + AlCl₂(CH₃) → Cl* + AlFCl(CH₃). Al goes to a bridging F that isn't bonded to that La atom. The Al–F bond is already made at the path's start, and its forming may have a barrier. In r²SCAN+rVV10 this path's own products lie 1.0 eV above the saddle. In r²SCAN+rVV10 another proposed path, which wasn't followed, has a saddle 0.4 eV lower. Its own record lists a doubt.", "r²SCAN+rVV10": 2.4, "HSE06-D3(BJ)": 2.49, "rev-vdW-DF2": 2.1, "RPBE": 1.37, "ωB97M-V": 2.37}, {"member": "AlCl₃", "note": "F* + AlCl₃ → Cl* + AlFCl₂. Al goes to a bridging F that isn't bonded to that La atom. The Al–F bond is already made at the path's start, and its forming may have a barrier. In r²SCAN+rVV10 this path's own products lie 1.1 eV above the saddle. Its own record lists a doubt.", "r²SCAN+rVV10": 2.49, "HSE06-D3(BJ)": 2.6, "rev-vdW-DF2": 2.18, "RPBE": 1.48, "ωB97M-V": 2.46}, {"member": "BCl₃", "note": "F* + BCl₃ → Cl* + BFCl₂. B goes to a bridging F of the same La atom. The B–F bond forms before the path's start. Any barrier on the way into that adduct is unknown. In r²SCAN+rVV10 this path's own products lie 0.2 eV above the saddle. In r²SCAN+rVV10 it is the leaving molecule's desorption (with any later settling of the surface), after the exchange, from the most strongly bound state that a separate search found, into which no path was calculated. Along the path alone it's 0.56 eV.", "r²SCAN+rVV10": 1.36, "HSE06-D3(BJ)": 1.39, "rev-vdW-DF2": 1.1, "RPBE": 0.34, "ωB97M-V": 1.38}, {"member": "BF₂Cl", "note": "F* + BF₂Cl → Cl* + BF₃. B goes to a bridging F that isn't bonded to that La atom. The B–F bond forms before the path's start. Any barrier on the way into that adduct is unknown. The path starts after a move of one of the surface's F, whose barrier is unknown. In r²SCAN+rVV10 this path's own products lie 0.3 eV above the saddle. In r²SCAN+rVV10 it is the leaving molecule's desorption (with any later settling of the surface), after the exchange, from the most strongly bound state that a separate search found, into which no path was calculated. Along the path alone it's 0.59 eV. Its own record lists a doubt.", "r²SCAN+rVV10": 1.36, "HSE06-D3(BJ)": 1.25, "rev-vdW-DF2": 1.07, "RPBE": 0.38, "ωB97M-V": 1.33}, {"member": "CCl₄", "note": "F* + CCl₄ → Cl* + CFCl₃. C goes to a bridging F that isn't bonded to that La atom. Its own record lists a doubt.", "r²SCAN+rVV10": 1.68, "HSE06-D3(BJ)": 1.84, "rev-vdW-DF2": 1.6, "RPBE": 1.95}, {"member": "GaCl₃", "note": "F* + GaCl₃ → Cl* + GaFCl₂. Ga goes to a bridging F that isn't bonded to that La atom. The Ga–F bond is already made at the path's start, and its forming may have a barrier. In r²SCAN+rVV10 this path's own products lie 0.9 eV above the saddle. In r²SCAN+rVV10 another proposed path, which wasn't followed, has a saddle 0.7 eV lower. In r²SCAN+rVV10 it is the leaving molecule's desorption (with any later settling of the surface), after the exchange, from the most strongly bound state that a separate search found, into which no path was calculated. Along the path alone it's 1.96 eV. Its own record lists a doubt.", "r²SCAN+rVV10": 2.11, "HSE06-D3(BJ)": 2.11, "rev-vdW-DF2": 1.72, "RPBE": 1.23, "ωB97M-V": 2.09}, {"member": "GeCl₄", "note": "F* + GeCl₄ → Cl* + GeFCl₃. Ge goes to a bridging F of the same La atom. Its own record lists a doubt.", "r²SCAN+rVV10": 0.96, "HSE06-D3(BJ)": 0.97, "rev-vdW-DF2": 0.69, "RPBE": 0.97, "ωB97M-V": 0.95}, {"member": "HCl", "note": "F* + HCl → Cl* + HF. H goes to a bridging F of the same La atom. In r²SCAN+rVV10 this path's own products lie 0.3 eV above the saddle. In r²SCAN+rVV10 it is the leaving molecule's desorption (with any later settling of the surface), after the exchange, from the most strongly bound state that a separate search found, into which no path was calculated. Along the path alone it's 0.55 eV.", "r²SCAN+rVV10": 0.84, "HSE06-D3(BJ)": 0.75, "rev-vdW-DF2": 0.72, "RPBE": 0.35, "ωB97M-V": 0.75}, {"member": "HfCl₄", "note": "F* + HfCl₄ → Cl* + HfFCl₃. Hf goes to a bridging F of the same La atom. The Hf–F bond is already made at the path's start, and its forming may have a barrier. In r²SCAN+rVV10 this path's own products lie 1.1 eV above the saddle.", "HSE06-D3(BJ)": 1.85, "rev-vdW-DF2": 1.38, "RPBE": 0.31, "ωB97M-V": 1.9}, {"member": "MoO₂Cl₂", "note": "F* + MoO₂Cl₂ → Cl* + MoO₂FCl. Mo goes to a bridging F of the same La atom. The Mo–F bond is already made at the path's start, and its forming may have a barrier. In r²SCAN+rVV10 this path's own products lie 1.1 eV above the saddle. In r²SCAN+rVV10 it is the leaving molecule's desorption (with any later settling of the surface), after the exchange, from the most strongly bound state that a separate search found, into which no path was calculated. Along the path alone it's 1.33 eV. Its own record lists a doubt.", "r²SCAN+rVV10": 1.51, "HSE06-D3(BJ)": 1.43, "rev-vdW-DF2": 1.14, "RPBE": 0.35, "ωB97M-V": 1.45}, {"member": "NbCl₅", "note": "F* + NbCl₅ → Cl* + NbFCl₄. Nb goes to a bridging F that isn't bonded to that La atom. The Nb–F bond is already made at the path's start, and its forming may have a barrier. In r²SCAN+rVV10 this path's own products lie 0.5 eV above the saddle. In r²SCAN+rVV10 another proposed path, which wasn't followed, has a saddle 0.4 eV lower. In r²SCAN+rVV10 it is the leaving molecule's desorption (with any later settling of the surface), after the exchange, from the most strongly bound state that a separate search found, into which no path was calculated. Along the path alone it's 1.37 eV. Its own record lists a doubt.", "r²SCAN+rVV10": 1.88, "HSE06-D3(BJ)": 1.97, "rev-vdW-DF2": 1.52, "RPBE": 1.12, "ωB97M-V": 1.93}, {"member": "SOCl₂", "note": "F* + SOCl₂ → Cl* + SOFCl. S goes to a bridging F of the same La atom. A learned potential found a lower route with no saddle. In r²SCAN+rVV10 another proposed path, which wasn't followed, has a saddle 1.4 eV lower. Its own record lists a doubt.", "r²SCAN+rVV10": 1.64, "HSE06-D3(BJ)": 1.74, "rev-vdW-DF2": 1.54, "RPBE": 1.72, "ωB97M-V": 1.73}, {"member": "SiCl(CH₃)₃", "note": "F* + SiCl(CH₃)₃ → Cl* + SiF(CH₃)₃. Si goes to a bridging F of the same La atom. A rearrangement probably hides the desorption's cost, so it may be far too low. Its own record lists a doubt.", "r²SCAN+rVV10": 0.72, "HSE06-D3(BJ)": 0.74, "rev-vdW-DF2": 0.78, "RPBE": 1.51, "ωB97M-V": 0.71}, {"member": "SiCl₂(CH₃)₂", "note": "F* + SiCl₂(CH₃)₂ → Cl* + SiFCl(CH₃)₂. Si goes to a bridging F that isn't bonded to that La atom. Its own record lists a doubt.", "r²SCAN+rVV10": 0.8, "HSE06-D3(BJ)": 0.86, "rev-vdW-DF2": 0.65, "RPBE": 1.16, "ωB97M-V": 0.83}, {"member": "SiCl₃(CH₃)", "note": "F* + SiCl₃(CH₃) → Cl* + SiFCl₂(CH₃). Si goes to a bridging F of the same La atom. Its own record lists a doubt.", "r²SCAN+rVV10": 0.71, "HSE06-D3(BJ)": 0.77, "rev-vdW-DF2": 0.55, "RPBE": 0.87, "ωB97M-V": 0.74}, {"member": "SiCl₄", "note": "No reliable value was found."}, {"member": "SiFCl₃", "note": "No reliable value was found."}, {"member": "SiF₂Cl₂", "note": "F* + SiF₂Cl₂ → Cl* + SiF₃Cl. Si goes to a bridging F of the same La atom. The Si–F bond is already made at the path's start, so its saddle is only a later part's, and an earlier one may lie higher. In r²SCAN+rVV10 it is the leaving molecule's desorption (with any later settling of the surface), after the exchange, from the most strongly bound state that a separate search found, into which no path was calculated. Along the path alone it's 0.55 eV. Its own record lists a doubt.", "r²SCAN+rVV10": 0.86, "HSE06-D3(BJ)": 0.84, "rev-vdW-DF2": 0.58, "RPBE": 0.58, "ωB97M-V": 0.86}, {"member": "SiHCl(CH₃)₂", "note": "F* + SiHCl(CH₃)₂ → Cl* + SiHF(CH₃)₂. Si goes to a bridging F of the same La atom. A rearrangement probably hides the desorption's cost, so it may be far too low. In r²SCAN+rVV10 it is the leaving molecule's desorption (with any later settling of the surface), after the exchange, from the most strongly bound state that a separate search found, into which no path was calculated. Along the path alone it's 0.57 eV. Its own record lists a doubt.", "r²SCAN+rVV10": 0.76, "HSE06-D3(BJ)": 0.82, "rev-vdW-DF2": 0.63, "RPBE": 1.16, "ωB97M-V": 0.79}, {"member": "SiHCl₃", "note": "F* + SiHCl₃ → Cl* + SiHFCl₂. Si goes to a bridging F of the same La atom. The Si–F bond forms before the path's start. Any barrier on the way into that adduct is unknown. The path starts after a move of one of the surface's F, whose barrier is unknown. In r²SCAN+rVV10 it is the leaving molecule's desorption (with any later settling of the surface), after the exchange, from the most strongly bound state that a separate search found, into which no path was calculated. Along the path alone it's 0.52 eV. Its own record lists a doubt.", "r²SCAN+rVV10": 0.74, "HSE06-D3(BJ)": 0.78, "rev-vdW-DF2": 0.56, "RPBE": 0.52, "ωB97M-V": 0.76}, {"member": "SnCl₄", "note": "F* + SnCl₄ → Cl* + SnFCl₃. Sn goes to a bridging F that isn't bonded to that La atom. In r²SCAN+rVV10 this path's own products lie 0.6 eV above the saddle.", "r²SCAN+rVV10": 1.46, "HSE06-D3(BJ)": 1.45, "rev-vdW-DF2": 1.18, "RPBE": 1.53, "ωB97M-V": 1.4}, {"member": "TaCl₅", "note": "F* + TaCl₅ → Cl* + TaFCl₄. Ta goes to a bridging F of the same La atom. The Ta–F bond is already made at the path's start, and its forming may have a barrier. In r²SCAN+rVV10 this path's own products lie 0.7 eV above the saddle. No path was converged up to one of its minima, so a higher saddle may lie there. In r²SCAN+rVV10 another proposed path, which the kept run didn't follow, has a saddle 0.4 eV lower. Its own record lists a doubt.", "r²SCAN+rVV10": 1.99, "HSE06-D3(BJ)": 2.1, "rev-vdW-DF2": 1.61, "RPBE": 0.27, "ωB97M-V": 2.06}, {"member": "TiCl₄", "note": "F* + TiCl₄ → Cl* + TiFCl₃. Ti goes to a bridging F of the same La atom. The Ti–F bond is already made at the path's start, and its forming may have a barrier. The path starts after a move of one of the surface's F, whose barrier is unknown. In r²SCAN+rVV10 this path's own products lie 0.5 eV above the saddle. Its own record lists a doubt.", "r²SCAN+rVV10": 1.3, "HSE06-D3(BJ)": 1.33, "rev-vdW-DF2": 0.94, "RPBE": 0.54, "ωB97M-V": 1.29}, {"member": "ZrCl₄", "note": "F* + ZrCl₄ → Cl* + ZrFCl₃. Zr goes to a bridging F that isn't bonded to that La atom. The Zr–F bond is already made at the path's start, and its forming may have a barrier. In r²SCAN+rVV10 this path's own products lie 1.2 eV above the saddle. ", "rev-vdW-DF2": 1.36, "RPBE": 0.27, "ωB97M-V": 1.84}]}, {"quantity": "the saddle's energy from the gas, in eV", "methods_and_checks": ["A model of a step in thermal atomic layer etching. Materials and reagents are varied systematically, so this pair needn't be a known or workable etch. A star marks what is bound to the surface. Each gas is the one written molecule, though some would condense or form dimers, as those of Al and Ga do strongly. Plane-wave PAW DFT on slabs in the DFT code, with no zero-point terms. A learned potential proposed the structures, r²SCAN+rVV10 converged them, and any other method is a single point on those. This sort missed our check against the temperatures at which chlorosilanes begin to exchange Cl for F on fluoride powders, which tests only an order. Over 14 cases, the path's highest point over the free reagent in r²SCAN+rVV10 put 16 of 22 like pairs (73%) in the measured order, where the mark was 75% and chance gives 50%. No other reagent or sort of surface was tested. Si(CH₃)₄, which doesn't react, lay above SiCl₄ on 5 of the 5 fluorides that have both values, where the mark was 5 of 6. No single step's measured barrier was found. RPBE has no dispersion term, so can put a state that dispersion binds, as it does a large adsorbed molecule, far too high. The methods' agreement is therefore also counted without it. A search with twice the effort and another seed led DFT to a highest saddle or a product over 0.1 eV lower in 8 of 28 repeated cases (by up to 1.19 eV), and to another sort of outcome in 3. On bare oxides alone, it found a lower one in 4 of 7. "], "members": [{"member": "AlCl(CH₃)₂", "note": "F* + AlCl(CH₃)₂ → Cl* + AlF(CH₃)₂. Al goes to a bridging F of the same La atom. The Al–F bond is already made at the path's start, and its forming may have a barrier. In r²SCAN+rVV10 this path's own products lie 1.0 eV above the saddle. Its own record lists a doubt. Its saddle is very loose, or another motion's. ", "r²SCAN+rVV10": -1.37, "HSE06-D3(BJ)": -1.43, "rev-vdW-DF2": -1.15, "RPBE": -0.2, "ωB97M-V": -1.44}, {"member": "AlCl₂(CH₃)", "note": "F* + AlCl₂(CH₃) → Cl* + AlFCl(CH₃). Al goes to a bridging F that isn't bonded to that La atom. The Al–F bond is already made at the path's start, and its forming may have a barrier. In r²SCAN+rVV10 this path's own products lie 1.0 eV above the saddle. In r²SCAN+rVV10 another proposed path, which wasn't followed, has a saddle 0.4 eV lower. Its own record lists a doubt.", "r²SCAN+rVV10": -1.38, "HSE06-D3(BJ)": -1.44, "rev-vdW-DF2": -1.05, "RPBE": 0.03, "ωB97M-V": -1.4}, {"member": "AlCl₃", "note": "F* + AlCl₃ → Cl* + AlFCl₂. Al goes to a bridging F that isn't bonded to that La atom. The Al–F bond is already made at the path's start, and its forming may have a barrier. In r²SCAN+rVV10 this path's own products lie 1.1 eV above the saddle. Its own record lists a doubt.", "r²SCAN+rVV10": -1.45, "HSE06-D3(BJ)": -1.54, "rev-vdW-DF2": -1.1, "RPBE": -0.03, "ωB97M-V": -1.46}, {"member": "BCl₃", "note": "F* + BCl₃ → Cl* + BFCl₂. B goes to a bridging F of the same La atom. The B–F bond forms before the path's start. Any barrier on the way into that adduct is unknown. In r²SCAN+rVV10 this path's own products lie 0.2 eV above the saddle.", "r²SCAN+rVV10": -0.93, "HSE06-D3(BJ)": -0.99, "rev-vdW-DF2": -0.66, "RPBE": 0.23, "ωB97M-V": -0.96}, {"member": "BF₂Cl", "note": "F* + BF₂Cl → Cl* + BF₃. B goes to a bridging F that isn't bonded to that La atom. The B–F bond forms before the path's start. Any barrier on the way into that adduct is unknown. The path starts after a move of one of the surface's F, whose barrier is unknown. In r²SCAN+rVV10 this path's own products lie 0.3 eV above the saddle. Its own record lists a doubt.", "r²SCAN+rVV10": -1.05, "HSE06-D3(BJ)": -1.07, "rev-vdW-DF2": -0.82, "RPBE": -0.18, "ωB97M-V": -1.08}, {"member": "CCl₄", "note": "F* + CCl₄ → Cl* + CFCl₃. C goes to a bridging F that isn't bonded to that La atom. Its own record lists a doubt.", "r²SCAN+rVV10": 1.12, "HSE06-D3(BJ)": 1.24, "rev-vdW-DF2": 1.16, "RPBE": 1.95}, {"member": "GaCl₃", "note": "F* + GaCl₃ → Cl* + GaFCl₂. Ga goes to a bridging F that isn't bonded to that La atom. The Ga–F bond is already made at the path's start, and its forming may have a barrier. In r²SCAN+rVV10 this path's own products lie 0.9 eV above the saddle. In r²SCAN+rVV10 another proposed path, which wasn't followed, has a saddle 0.7 eV lower. Its own record lists a doubt.", "r²SCAN+rVV10": -0.68, "HSE06-D3(BJ)": -0.7, "rev-vdW-DF2": -0.3, "RPBE": 0.75, "ωB97M-V": -0.67}, {"member": "GeCl₄", "note": "F* + GeCl₄ → Cl* + GeFCl₃. Ge goes to a bridging F of the same La atom. Its own record lists a doubt. Its saddle is very loose, or another motion's.", "r²SCAN+rVV10": -0.04, "HSE06-D3(BJ)": -0.23, "rev-vdW-DF2": 0.12, "RPBE": 0.97, "ωB97M-V": -0.04}, {"member": "HCl", "note": "F* + HCl → Cl* + HF. H goes to a bridging F of the same La atom. In r²SCAN+rVV10 this path's own products lie 0.3 eV above the saddle.", "r²SCAN+rVV10": -0.42, "HSE06-D3(BJ)": -0.4, "rev-vdW-DF2": -0.29, "RPBE": 0.19, "ωB97M-V": -0.34}, {"member": "HfCl₄", "note": "F* + HfCl₄ → Cl* + HfFCl₃. Hf goes to a bridging F of the same La atom. The Hf–F bond is already made at the path's start, and its forming may have a barrier. In r²SCAN+rVV10 this path's own products lie 1.1 eV above the saddle.", "r²SCAN+rVV10": -1.49, "HSE06-D3(BJ)": -1.63, "rev-vdW-DF2": -1.05, "RPBE": 0.31, "ωB97M-V": -1.59}, {"member": "MoO₂Cl₂", "note": "F* + MoO₂Cl₂ → Cl* + MoO₂FCl. Mo goes to a bridging F of the same La atom. The Mo–F bond is already made at the path's start, and its forming may have a barrier. In r²SCAN+rVV10 this path's own products lie 1.1 eV above the saddle. Its own record lists a doubt.", "r²SCAN+rVV10": -1.19, "HSE06-D3(BJ)": -1.25, "rev-vdW-DF2": -0.82, "RPBE": 0.35, "ωB97M-V": -1.27}, {"member": "NbCl₅", "note": "F* + NbCl₅ → Cl* + NbFCl₄. Nb goes to a bridging F that isn't bonded to that La atom. The Nb–F bond is already made at the path's start, and its forming may have a barrier. In r²SCAN+rVV10 this path's own products lie 0.5 eV above the saddle. In r²SCAN+rVV10 another proposed path, which wasn't followed, has a saddle 0.4 eV lower. Its own record lists a doubt.", "r²SCAN+rVV10": -0.9, "HSE06-D3(BJ)": -0.99, "rev-vdW-DF2": -0.49, "RPBE": 1.09, "ωB97M-V": -1.0}, {"member": "SOCl₂", "note": "F* + SOCl₂ → Cl* + SOFCl. S goes to a bridging F of the same La atom. A learned potential found a lower route with no saddle. In r²SCAN+rVV10 another proposed path, which wasn't followed, has a saddle 1.4 eV lower. Its own record lists a doubt.", "r²SCAN+rVV10": 0.88, "HSE06-D3(BJ)": 0.95, "rev-vdW-DF2": 0.93, "RPBE": 1.72, "ωB97M-V": 0.93}, {"member": "SiCl(CH₃)₃", "note": "F* + SiCl(CH₃)₃ → Cl* + SiF(CH₃)₃. Si goes to a bridging F of the same La atom. Its own record lists a doubt.", "r²SCAN+rVV10": 0.09, "HSE06-D3(BJ)": 0.04, "rev-vdW-DF2": 0.29, "RPBE": 1.51, "ωB97M-V": 0.06}, {"member": "SiCl₂(CH₃)₂", "note": "F* + SiCl₂(CH₃)₂ → Cl* + SiFCl(CH₃)₂. Si goes to a bridging F that isn't bonded to that La atom. Its own record lists a doubt.", "r²SCAN+rVV10": -0.06, "HSE06-D3(BJ)": -0.13, "rev-vdW-DF2": 0.09, "RPBE": 1.16, "ωB97M-V": -0.1}, {"member": "SiCl₃(CH₃)", "note": "F* + SiCl₃(CH₃) → Cl* + SiFCl₂(CH₃). Si goes to a bridging F of the same La atom. Its own record lists a doubt.", "r²SCAN+rVV10": -0.38, "HSE06-D3(BJ)": -0.49, "rev-vdW-DF2": -0.18, "RPBE": 0.83, "ωB97M-V": -0.44}, {"member": "SiCl₄", "note": "F* + SiCl₄ → Cl* + SiFCl₃. Si goes to a bridging F of the same La atom. Its own record lists a doubt.", "r²SCAN+rVV10": -0.26, "HSE06-D3(BJ)": -0.4, "rev-vdW-DF2": -0.04, "RPBE": 0.99, "ωB97M-V": -0.31}, {"member": "SiFCl₃", "note": "F* + SiFCl₃ → Cl* + SiF₂Cl₂. Si goes to a bridging F of the same La atom. In r²SCAN+rVV10 another proposed path, which wasn't followed, has a saddle 0.2 eV lower. Its own record lists a doubt.", "r²SCAN+rVV10": -0.34, "HSE06-D3(BJ)": -0.49, "rev-vdW-DF2": -0.15, "RPBE": 0.73, "ωB97M-V": -0.38}, {"member": "SiF₂Cl₂", "note": "F* + SiF₂Cl₂ → Cl* + SiF₃Cl. Si goes to a bridging F of the same La atom. The Si–F bond is already made at the path's start, so its saddle is only a later part's, and an earlier one may lie higher. Its own record lists a doubt.", "r²SCAN+rVV10": -0.44, "HSE06-D3(BJ)": -0.53, "rev-vdW-DF2": -0.23, "RPBE": 0.58, "ωB97M-V": -0.46}, {"member": "SiHCl(CH₃)₂", "note": "F* + SiHCl(CH₃)₂ → Cl* + SiHF(CH₃)₂. Si goes to a bridging F of the same La atom. Its own record lists a doubt.", "r²SCAN+rVV10": -0.05, "HSE06-D3(BJ)": -0.1, "rev-vdW-DF2": 0.13, "RPBE": 1.16, "ωB97M-V": -0.08}, {"member": "SiHCl₃", "note": "F* + SiHCl₃ → Cl* + SiHFCl₂. Si goes to a bridging F of the same La atom. The Si–F bond forms before the path's start. Any barrier on the way into that adduct is unknown. The path starts after a move of one of the surface's F, whose barrier is unknown. Its own record lists a doubt.", "r²SCAN+rVV10": -0.54, "HSE06-D3(BJ)": -0.72, "rev-vdW-DF2": -0.37, "RPBE": 0.52, "ωB97M-V": -0.61}, {"member": "SnCl₄", "note": "F* + SnCl₄ → Cl* + SnFCl₃. Sn goes to a bridging F that isn't bonded to that La atom. In r²SCAN+rVV10 this path's own products lie 0.6 eV above the saddle.", "r²SCAN+rVV10": -0.38, "HSE06-D3(BJ)": -0.3, "rev-vdW-DF2": 0.09, "RPBE": 1.53, "ωB97M-V": -0.28}, {"member": "TaCl₅", "note": "F* + TaCl₅ → Cl* + TaFCl₄. Ta goes to a bridging F of the same La atom. The Ta–F bond is already made at the path's start, and its forming may have a barrier. In r²SCAN+rVV10 this path's own products lie 0.7 eV above the saddle. No path was converged up to one of its minima, so a higher saddle may lie there. In r²SCAN+rVV10 another proposed path, which the kept run didn't follow, has a saddle 0.4 eV lower. Its own record lists a doubt. Its saddle is very loose, or another motion's.", "r²SCAN+rVV10": -1.18, "HSE06-D3(BJ)": -1.36, "rev-vdW-DF2": -0.93, "RPBE": 0.07, "ωB97M-V": -1.29}, {"member": "TiCl₄", "note": "F* + TiCl₄ → Cl* + TiFCl₃. Ti goes to a bridging F of the same La atom. The Ti–F bond is already made at the path's start, and its forming may have a barrier. The path starts after a move of one of the surface's F, whose barrier is unknown. In r²SCAN+rVV10 this path's own products lie 0.5 eV above the saddle. Its own record lists a doubt. Its saddle is very loose, or another motion's.", "r²SCAN+rVV10": -0.89, "HSE06-D3(BJ)": -1.09, "rev-vdW-DF2": -0.57, "RPBE": 0.54, "ωB97M-V": -0.93}, {"member": "ZrCl₄", "note": "F* + ZrCl₄ → Cl* + ZrFCl₃. Zr goes to a bridging F that isn't bonded to that La atom. The Zr–F bond is already made at the path's start, and its forming may have a barrier. In r²SCAN+rVV10 this path's own products lie 1.2 eV above the saddle.", "r²SCAN+rVV10": -1.54, "HSE06-D3(BJ)": -1.68, "rev-vdW-DF2": -1.12, "RPBE": 0.26, "ωB97M-V": -1.64}], "agreement": {"margin": 0.03, "all methods but RPBE": {"on_each_member's_sign": {"agree": 21, "disagree": 4}, "on_each_pair's_order": {"agree": 271, "disagree": 14, "too_close_to_tell": 15}}, "all methods": {"on_each_member's_sign": {"agree": 5, "disagree": 18, "too_close_to_tell": 2}, "on_each_pair's_order": {"agree": 239, "disagree": 48, "too_close_to_tell": 13}}, "HSE06-D3(BJ) against r²SCAN+rVV10": {"on_each_member's_sign": {"agree": 25, "disagree": 0}, "on_each_pair's_order": {"agree": 282, "disagree": 5, "too_close_to_tell": 13}, "mean_difference": -0.0744, "mean_absolute_difference_as_percent_of_the_mean_size": 12.8, "mean_absolute_difference_in_changes_between_members_as_percent_of_their_mean_size": 12.2}, "rev-vdW-DF2 against r²SCAN+rVV10": {"on_each_member's_sign": {"agree": 21, "disagree": 4}, "on_each_pair's_order": {"agree": 277, "disagree": 6, "too_close_to_tell": 17}, "mean_difference": 0.254, "mean_absolute_difference_as_percent_of_the_mean_size": 33.4, "mean_absolute_difference_in_changes_between_members_as_percent_of_their_mean_size": 17.3}, "ωB97M-V against r²SCAN+rVV10": {"on_each_member's_sign": {"agree": 24, "disagree": 0}, "on_each_pair's_order": {"agree": 259, "disagree": 3, "too_close_to_tell": 14}, "mean_difference": -0.0329, "mean_absolute_difference_as_percent_of_the_mean_size": 7.1, "mean_absolute_difference_in_changes_between_members_as_percent_of_their_mean_size": 8.5}, "RPBE against r²SCAN+rVV10": {"on_each_member's_sign": {"agree": 5, "disagree": 18, "too_close_to_tell": 2}, "on_each_pair's_order": {"agree": 245, "disagree": 40, "too_close_to_tell": 15}, "mean_difference": 1.28, "mean_absolute_difference_as_percent_of_the_mean_size": 167.6, "mean_absolute_difference_in_changes_between_members_as_percent_of_their_mean_size": 50.3}}}, {"quantity": "the adsorption energy, in eV", "methods_and_checks": ["A model of a step in thermal atomic layer etching. Materials and reagents are varied systematically, so this pair needn't be a known or workable etch. A star marks what is bound to the surface. Each gas is the one written molecule, though some would condense or form dimers, as those of Al and Ga do strongly. Plane-wave PAW DFT on slabs in the DFT code, with no zero-point terms. A learned potential proposed the structures, r²SCAN+rVV10 converged them, and any other method is a single point on those. This sort missed our check against the temperatures at which chlorosilanes begin to exchange Cl for F on fluoride powders, which tests only an order. Over 14 cases, the path's highest point over the free reagent in r²SCAN+rVV10 put 16 of 22 like pairs (73%) in the measured order, where the mark was 75% and chance gives 50%. No other reagent or sort of surface was tested. Si(CH₃)₄, which doesn't react, lay above SiCl₄ on 5 of the 5 fluorides that have both values, where the mark was 5 of 6. No single step's measured barrier was found. RPBE has no dispersion term, so can put a state that dispersion binds, as it does a large adsorbed molecule, far too high. The methods' agreement is therefore also counted without it. A search with twice the effort and another seed led DFT to a highest saddle or a product over 0.1 eV lower in 8 of 28 repeated cases (by up to 1.19 eV), and to another sort of outcome in 3. On bare oxides alone, it found a lower one in 4 of 7. "], "members": [{"member": "AlCl(CH₃)₂", "note": "F* + AlCl(CH₃)₂ → Cl* + AlF(CH₃)₂. The gas is bound as an adduct, by its Al to the surface's F. Its own record lists a doubt.", "r²SCAN+rVV10": -1.94, "HSE06-D3(BJ)": -2.01, "rev-vdW-DF2": -1.62, "RPBE": -0.64, "ωB97M-V": -1.92}, {"member": "AlCl₂(CH₃)", "note": "F* + AlCl₂(CH₃) → Cl* + AlFCl(CH₃). The gas is bound as an adduct, by its Al to the surface's F. Its own record lists a doubt.", "r²SCAN+rVV10": -2.23, "HSE06-D3(BJ)": -2.32, "rev-vdW-DF2": -1.91, "RPBE": -0.97, "ωB97M-V": -2.22}, {"member": "AlCl₃", "note": "F* + AlCl₃ → Cl* + AlFCl₂. The gas is bound as an adduct, by its Al to the surface's F. Its own record lists a doubt.", "r²SCAN+rVV10": -2.32, "HSE06-D3(BJ)": -2.42, "rev-vdW-DF2": -1.98, "RPBE": -1.06, "ωB97M-V": -2.31}, {"member": "BCl₃", "note": "F* + BCl₃ → Cl* + BFCl₂. The gas is bound as an adduct, by its B to the surface's F.", "r²SCAN+rVV10": -1.32, "HSE06-D3(BJ)": -1.42, "rev-vdW-DF2": -1.07, "RPBE": -0.11, "ωB97M-V": -1.4}, {"member": "BF₂Cl", "note": "F* + BF₂Cl → Cl* + BF₃. The gas is bound as an adduct, by its B to the surface's F. Its own record lists a doubt.", "r²SCAN+rVV10": -1.38, "HSE06-D3(BJ)": -1.35, "rev-vdW-DF2": -1.11, "RPBE": -0.32, "ωB97M-V": -1.37}, {"member": "CCl₄", "note": "F* + CCl₄ → Cl* + CFCl₃. Its own record lists a doubt.", "r²SCAN+rVV10": -0.56, "HSE06-D3(BJ)": -0.61, "rev-vdW-DF2": -0.44, "RPBE": 0.29}, {"member": "GaCl₃", "note": "F* + GaCl₃ → Cl* + GaFCl₂. The gas is bound as an adduct, by its Ga to the surface's F. Its own record lists a doubt.", "r²SCAN+rVV10": -1.76, "HSE06-D3(BJ)": -1.82, "rev-vdW-DF2": -1.4, "RPBE": -0.47, "ωB97M-V": -1.75}, {"member": "GeCl₄", "note": "F* + GeCl₄ → Cl* + GeFCl₃. The gas is bound as an adduct, by its Ge to the surface's F. Its own record lists a doubt.", "r²SCAN+rVV10": -0.7, "HSE06-D3(BJ)": -0.76, "rev-vdW-DF2": -0.48, "RPBE": 0.64, "ωB97M-V": -0.73}, {"member": "HCl", "note": "F* + HCl → Cl* + HF.", "r²SCAN+rVV10": -0.56, "HSE06-D3(BJ)": -0.55, "rev-vdW-DF2": -0.48, "RPBE": -0.07, "ωB97M-V": -0.51}, {"member": "HfCl₄", "note": "F* + HfCl₄ → Cl* + HfFCl₃. The gas is bound as an adduct, by its Hf to the surface's F.", "r²SCAN+rVV10": -2.06, "HSE06-D3(BJ)": -2.11, "rev-vdW-DF2": -1.54, "RPBE": 0.05, "ωB97M-V": -2.17}, {"member": "MoO₂Cl₂", "note": "F* + MoO₂Cl₂ → Cl* + MoO₂FCl. The gas is bound as an adduct, by its Mo to the surface's F. Its own record lists a doubt.", "r²SCAN+rVV10": -1.39, "HSE06-D3(BJ)": -1.46, "rev-vdW-DF2": -1.06, "RPBE": 0.09, "ωB97M-V": -1.42}, {"member": "NbCl₅", "note": "F* + NbCl₅ → Cl* + NbFCl₄. The gas is bound as an adduct, by its Nb to the surface's F. Its own record lists a doubt.", "HSE06-D3(BJ)": -1.9, "rev-vdW-DF2": -1.42, "RPBE": -0.03, "ωB97M-V": -1.85}, {"member": "SOCl₂", "note": "F* + SOCl₂ → Cl* + SOFCl. Its own record lists a doubt.", "r²SCAN+rVV10": -0.76, "HSE06-D3(BJ)": -0.78, "rev-vdW-DF2": -0.61, "RPBE": 0.14, "ωB97M-V": -0.8}, {"member": "SiCl(CH₃)₃", "note": "F* + SiCl(CH₃)₃ → Cl* + SiF(CH₃)₃. Its own record lists a doubt.", "r²SCAN+rVV10": -0.63, "HSE06-D3(BJ)": -0.71, "rev-vdW-DF2": -0.49, "RPBE": 0.33, "ωB97M-V": -0.65}, {"member": "SiCl₂(CH₃)₂", "note": "F* + SiCl₂(CH₃)₂ → Cl* + SiFCl(CH₃)₂. Its own record lists a doubt.", "r²SCAN+rVV10": -0.68, "HSE06-D3(BJ)": -0.78, "rev-vdW-DF2": -0.55, "RPBE": 0.27, "ωB97M-V": -0.71}, {"member": "SiCl₃(CH₃)", "note": "F* + SiCl₃(CH₃) → Cl* + SiFCl₂(CH₃). The gas is bound as an adduct, by its Si to the surface's F. Its own record lists a doubt.", "r²SCAN+rVV10": -0.64, "HSE06-D3(BJ)": -0.74, "rev-vdW-DF2": -0.38, "RPBE": 0.87, "ωB97M-V": -0.67}, {"member": "SiCl₄", "note": "F* + SiCl₄ → Cl* + SiFCl₃. The gas is bound as an adduct, by its Si to the surface's F. Its own record lists a doubt.", "r²SCAN+rVV10": -0.63, "HSE06-D3(BJ)": -0.76, "rev-vdW-DF2": -0.42, "RPBE": 0.73, "ωB97M-V": -0.7}, {"member": "SiFCl₃", "note": "F* + SiFCl₃ → Cl* + SiF₂Cl₂. The gas is bound as an adduct, by its Si to the surface's F. Its own record lists a doubt.", "r²SCAN+rVV10": -0.78, "HSE06-D3(BJ)": -0.85, "rev-vdW-DF2": -0.53, "RPBE": 0.53, "ωB97M-V": -0.81}, {"member": "SiF₂Cl₂", "note": "F* + SiF₂Cl₂ → Cl* + SiF₃Cl. The gas is bound as an adduct, by its Si to the surface's F. Its own record lists a doubt.", "r²SCAN+rVV10": -0.9, "HSE06-D3(BJ)": -0.93, "rev-vdW-DF2": -0.63, "RPBE": 0.42, "ωB97M-V": -0.92}, {"member": "SiHCl(CH₃)₂", "note": "F* + SiHCl(CH₃)₂ → Cl* + SiHF(CH₃)₂. Its own record lists a doubt.", "r²SCAN+rVV10": -0.62, "HSE06-D3(BJ)": -0.67, "rev-vdW-DF2": -0.48, "RPBE": 0.36, "ωB97M-V": -0.65}, {"member": "SiHCl₃", "note": "F* + SiHCl₃ → Cl* + SiHFCl₂. The gas is bound as an adduct, by its Si to the surface's F. Its own record lists a doubt.", "r²SCAN+rVV10": -0.76, "HSE06-D3(BJ)": -0.88, "rev-vdW-DF2": -0.54, "RPBE": 0.52, "ωB97M-V": -0.81}, {"member": "SnCl₄", "note": "F* + SnCl₄ → Cl* + SnFCl₃. The gas is bound as an adduct, by its Sn to the surface's F.", "r²SCAN+rVV10": -1.29, "HSE06-D3(BJ)": -1.32, "rev-vdW-DF2": -0.95, "RPBE": 0.22, "ωB97M-V": -1.26}, {"member": "TaCl₅", "note": "F* + TaCl₅ → Cl* + TaFCl₄. The gas is bound as an adduct, by its Ta to the surface's F. Its own record lists a doubt.", "r²SCAN+rVV10": -1.9, "HSE06-D3(BJ)": -2.04, "rev-vdW-DF2": -1.53, "RPBE": -0.18, "ωB97M-V": -2.02}, {"member": "TiCl₄", "note": "F* + TiCl₄ → Cl* + TiFCl₃. The gas is bound as an adduct, by its Ti to the surface's F. Its own record lists a doubt.", "r²SCAN+rVV10": -1.31, "HSE06-D3(BJ)": -1.43, "rev-vdW-DF2": -0.99, "RPBE": 0.19, "ωB97M-V": -1.33}, {"member": "ZrCl₄", "note": "F* + ZrCl₄ → Cl* + ZrFCl₃. The gas is bound as an adduct, by its Zr to the surface's F.", "r²SCAN+rVV10": -2.12, "HSE06-D3(BJ)": -2.17, "rev-vdW-DF2": -1.62, "RPBE": -0.02, "ωB97M-V": -2.23}]}, {"quantity": "the reaction energy, in eV", "methods_and_checks": ["A model of a step in thermal atomic layer etching. Materials and reagents are varied systematically, so this pair needn't be a known or workable etch. A star marks what is bound to the surface. Each gas is the one written molecule, though some would condense or form dimers, as those of Al and Ga do strongly. Plane-wave PAW DFT on slabs in the DFT code, with no zero-point terms. A learned potential proposed the structures, r²SCAN+rVV10 converged them, and any other method is a single point on those. This sort missed our check against the temperatures at which chlorosilanes begin to exchange Cl for F on fluoride powders, which tests only an order. Over 14 cases, the path's highest point over the free reagent in r²SCAN+rVV10 put 16 of 22 like pairs (73%) in the measured order, where the mark was 75% and chance gives 50%. No other reagent or sort of surface was tested. Si(CH₃)₄, which doesn't react, lay above SiCl₄ on 5 of the 5 fluorides that have both values, where the mark was 5 of 6. No single step's measured barrier was found. RPBE has no dispersion term, so can put a state that dispersion binds, as it does a large adsorbed molecule, far too high. The methods' agreement is therefore also counted without it. A search with twice the effort and another seed led DFT to a highest saddle or a product over 0.1 eV lower in 8 of 28 repeated cases (by up to 1.19 eV), and to another sort of outcome in 3. On bare oxides alone, it found a lower one in 4 of 7. "], "members": [{"member": "AlCl(CH₃)₂", "note": "F* + AlCl(CH₃)₂ → Cl* + AlF(CH₃)₂. Its own record lists a doubt.", "r²SCAN+rVV10": -0.37, "HSE06-D3(BJ)": -0.45, "rev-vdW-DF2": -0.35, "RPBE": -0.15, "ωB97M-V": -0.44}, {"member": "AlCl₂(CH₃)", "note": "F* + AlCl₂(CH₃) → Cl* + AlFCl(CH₃). The surface after is in the lowest form that was found with the ligand on that atom, and not the path's own. Its own record lists a doubt.", "r²SCAN+rVV10": -0.39, "rev-vdW-DF2": -0.36, "RPBE": -0.16, "HSE06-D3(BJ)": -0.47, "ωB97M-V": -0.46}, {"member": "AlCl₃", "note": "F* + AlCl₃ → Cl* + AlFCl₂. Its own record lists a doubt.", "r²SCAN+rVV10": -0.39, "HSE06-D3(BJ)": -0.45, "rev-vdW-DF2": -0.35, "RPBE": -0.15, "ωB97M-V": -0.45}, {"member": "BCl₃", "note": "F* + BCl₃ → Cl* + BFCl₂.", "r²SCAN+rVV10": -0.76, "HSE06-D3(BJ)": -0.84, "rev-vdW-DF2": -0.66, "RPBE": -0.48, "ωB97M-V": -0.83}, {"member": "BF₂Cl", "note": "F* + BF₂Cl → Cl* + BF₃. Its own record lists a doubt.", "r²SCAN+rVV10": -0.8, "HSE06-D3(BJ)": -0.9, "rev-vdW-DF2": -0.7, "RPBE": -0.49, "ωB97M-V": -0.86}, {"member": "CCl₄", "note": "F* + CCl₄ → Cl* + CFCl₃. Its own record lists a doubt.", "r²SCAN+rVV10": -0.42, "HSE06-D3(BJ)": -0.48, "rev-vdW-DF2": -0.27, "RPBE": -0.16}, {"member": "GaCl₃", "note": "F* + GaCl₃ → Cl* + GaFCl₂. Its own record lists a doubt.", "r²SCAN+rVV10": 0.2, "HSE06-D3(BJ)": 0.13, "rev-vdW-DF2": 0.24, "RPBE": 0.39, "ωB97M-V": 0.15}, {"member": "GeCl₄", "note": "F* + GeCl₄ → Cl* + GeFCl₃. Its own record lists a doubt.", "r²SCAN+rVV10": -0.08, "HSE06-D3(BJ)": -0.12, "rev-vdW-DF2": 0.01, "RPBE": 0.16, "ωB97M-V": -0.12}, {"member": "HCl", "note": "F* + HCl → Cl* + HF.", "r²SCAN+rVV10": -0.15, "HSE06-D3(BJ)": -0.3, "rev-vdW-DF2": -0.11, "RPBE": 0.06, "ωB97M-V": -0.22}, {"member": "HfCl₄", "note": "F* + HfCl₄ → Cl* + HfFCl₃.", "r²SCAN+rVV10": -0.35, "HSE06-D3(BJ)": -0.42, "rev-vdW-DF2": -0.31, "RPBE": -0.18, "ωB97M-V": -0.42}, {"member": "MoO₂Cl₂", "note": "F* + MoO₂Cl₂ → Cl* + MoO₂FCl. Its own record lists a doubt.", "r²SCAN+rVV10": -0.07, "HSE06-D3(BJ)": -0.14, "rev-vdW-DF2": -0.04, "RPBE": 0.07, "ωB97M-V": -0.17}, {"member": "NbCl₅", "note": "F* + NbCl₅ → Cl* + NbFCl₄. Its own record lists a doubt.", "r²SCAN+rVV10": -0.4, "HSE06-D3(BJ)": -0.44, "rev-vdW-DF2": -0.32, "RPBE": -0.2, "ωB97M-V": -0.5}, {"member": "SOCl₂", "note": "F* + SOCl₂ → Cl* + SOFCl. Its own record lists a doubt.", "r²SCAN+rVV10": -0.21, "HSE06-D3(BJ)": -0.32, "rev-vdW-DF2": -0.09, "RPBE": 0.07, "ωB97M-V": -0.38}, {"member": "SiCl(CH₃)₃", "note": "F* + SiCl(CH₃)₃ → Cl* + SiF(CH₃)₃. Its own record lists a doubt.", "r²SCAN+rVV10": -0.55, "HSE06-D3(BJ)": -0.6, "rev-vdW-DF2": -0.46, "RPBE": -0.29, "ωB97M-V": -0.6}, {"member": "SiCl₂(CH₃)₂", "note": "F* + SiCl₂(CH₃)₂ → Cl* + SiFCl(CH₃)₂. The surface after is in the lowest form that was found with the ligand on that atom, and not the path's own. Its own record lists a doubt.", "r²SCAN+rVV10": -0.63, "rev-vdW-DF2": -0.53, "RPBE": -0.34, "HSE06-D3(BJ)": -0.67, "ωB97M-V": -0.67}, {"member": "SiCl₃(CH₃)", "note": "F* + SiCl₃(CH₃) → Cl* + SiFCl₂(CH₃). The surface after is in the lowest form that was found with the ligand on that atom, and not the path's own. Its own record lists a doubt.", "r²SCAN+rVV10": -0.67, "rev-vdW-DF2": -0.57, "RPBE": -0.38, "HSE06-D3(BJ)": -0.72, "ωB97M-V": -0.72}, {"member": "SiCl₄", "note": "F* + SiCl₄ → Cl* + SiFCl₃. Its own record lists a doubt.", "r²SCAN+rVV10": -0.7, "HSE06-D3(BJ)": -0.73, "rev-vdW-DF2": -0.58, "RPBE": -0.4, "ωB97M-V": -0.74}, {"member": "SiFCl₃", "note": "F* + SiFCl₃ → Cl* + SiF₂Cl₂. Its own record lists a doubt.", "r²SCAN+rVV10": -0.71, "HSE06-D3(BJ)": -0.76, "rev-vdW-DF2": -0.6, "RPBE": -0.41, "ωB97M-V": -0.75}, {"member": "SiF₂Cl₂", "note": "F* + SiF₂Cl₂ → Cl* + SiF₃Cl. Its own record lists a doubt.", "r²SCAN+rVV10": -0.71, "HSE06-D3(BJ)": -0.78, "rev-vdW-DF2": -0.61, "RPBE": -0.41, "ωB97M-V": -0.76}, {"member": "SiHCl(CH₃)₂", "note": "F* + SiHCl(CH₃)₂ → Cl* + SiHF(CH₃)₂. The surface after is in the lowest form that was found with the ligand on that atom, and not the path's own. Its own record lists a doubt.", "r²SCAN+rVV10": -0.55, "rev-vdW-DF2": -0.46, "RPBE": -0.26, "HSE06-D3(BJ)": -0.6, "ωB97M-V": -0.6}, {"member": "SiHCl₃", "note": "F* + SiHCl₃ → Cl* + SiHFCl₂. Its own record lists a doubt.", "r²SCAN+rVV10": -0.63, "HSE06-D3(BJ)": -0.68, "rev-vdW-DF2": -0.55, "RPBE": -0.38, "ωB97M-V": -0.7}, {"member": "SnCl₄", "note": "F* + SnCl₄ → Cl* + SnFCl₃.", "r²SCAN+rVV10": 0.17, "HSE06-D3(BJ)": 0.13, "rev-vdW-DF2": 0.23, "RPBE": 0.36, "ωB97M-V": 0.14}, {"member": "TaCl₅", "note": "F* + TaCl₅ → Cl* + TaFCl₄. Its own record lists a doubt.", "r²SCAN+rVV10": -0.46, "HSE06-D3(BJ)": -0.49, "rev-vdW-DF2": -0.38, "RPBE": -0.25, "ωB97M-V": -0.54}, {"member": "TiCl₄", "note": "F* + TiCl₄ → Cl* + TiFCl₃. Its own record lists a doubt.", "r²SCAN+rVV10": -0.37, "HSE06-D3(BJ)": -0.44, "rev-vdW-DF2": -0.31, "RPBE": -0.19, "ωB97M-V": -0.46}, {"member": "ZrCl₄", "note": "F* + ZrCl₄ → Cl* + ZrFCl₃.", "r²SCAN+rVV10": -0.35, "HSE06-D3(BJ)": -0.43, "rev-vdW-DF2": -0.31, "RPBE": -0.19, "ωB97M-V": -0.44}], "agreement": {"margin": 0.03, "all methods but RPBE": {"on_each_member's_sign": {"agree": 24, "disagree": 0, "too_close_to_tell": 1}, "on_each_pair's_order": {"agree": 256, "disagree": 6, "too_close_to_tell": 38}}, "all methods": {"on_each_member's_sign": {"agree": 21, "disagree": 4}, "on_each_pair's_order": {"agree": 249, "disagree": 10, "too_close_to_tell": 41}}, "HSE06-D3(BJ) against r²SCAN+rVV10": {"on_each_member's_sign": {"agree": 25, "disagree": 0}, "on_each_pair's_order": {"agree": 266, "disagree": 0, "too_close_to_tell": 34}, "mean_difference": -0.0648, "mean_absolute_difference_as_percent_of_the_mean_size": 14.6, "mean_absolute_difference_in_changes_between_members_as_percent_of_their_mean_size": 9.4}, "rev-vdW-DF2 against r²SCAN+rVV10": {"on_each_member's_sign": {"agree": 24, "disagree": 0, "too_close_to_tell": 1}, "on_each_pair's_order": {"agree": 261, "disagree": 4, "too_close_to_tell": 35}, "mean_difference": 0.0764, "mean_absolute_difference_as_percent_of_the_mean_size": 17.2, "mean_absolute_difference_in_changes_between_members_as_percent_of_their_mean_size": 12.8}, "ωB97M-V against r²SCAN+rVV10": {"on_each_member's_sign": {"agree": 24, "disagree": 0}, "on_each_pair's_order": {"agree": 247, "disagree": 0, "too_close_to_tell": 29}, "mean_difference": -0.0671, "mean_absolute_difference_as_percent_of_the_mean_size": 15.1, "mean_absolute_difference_in_changes_between_members_as_percent_of_their_mean_size": 9.5}, "RPBE against r²SCAN+rVV10": {"on_each_member's_sign": {"agree": 21, "disagree": 4}, "on_each_pair's_order": {"agree": 253, "disagree": 1, "too_close_to_tell": 46}, "mean_difference": 0.24, "mean_absolute_difference_as_percent_of_the_mean_size": 54.0, "mean_absolute_difference_in_changes_between_members_as_percent_of_their_mean_size": 19.0}}}]}